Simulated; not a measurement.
{"fragment": "(CH3)3CN", "formula": "C4H9N", "face": "hexagonal MoSi₂(10-11)", "about": "Part of a network of reactions for the thermal atomic layer deposition of MoSi2 on itself. The slab was cut from the crystal at rev-vdW-DF2's lattice (a = 4.612, c = 6.600 Å), and is 6.8 Å thick, with its lowest 45% of atoms held and Si outermost. In rev-vdW-DF2 it had the lowest surface energy, by only 0.7%, of 24 endings of 6 low-index faces that aren't polar, each in its smallest cell, at chemical potentials midway between those of the film's equilibria with its two neighbouring solids. In rev-vdW-DF2's tests of this slab with Cl, CO and an adatom, a finer k-mesh than the energies' moved an energy of adsorption by up to 0.02 eV (1.5%), a wider cell (where the site was the same) by 0.02 eV (1.3%), and more held layers by 0.03 eV (2.0%), where the percentages are of those energies' mean size. The solid MoSi2 of a cycle's reactions is the usual form, against which this one's static energy is +0.028 eV an atom in rev-vdW-DF2. The film is taken to be this form of the crystal, though it may grow in another, or be amorphous.", "method": "Plane-wave PAW DFT. rev-vdW-DF2 made the structures and vibrations, from starts that learned potentials proposed, and r²SCAN+rVV10, optB88-vdW and RPBE are single points on those structures. optB88-vdW is close kin to rev-vdW-DF2, so their agreement shows little, and RPBE has no dispersion, so it binds large fragments too weakly. A star marks what is adsorbed. Each fragment is alone in its cell on a clean face, where a film that grows is crowded and rough. Energies are electronic, with no zero-point energy unless they say so. The slab is Mo18Si42, with its lowest 27 atoms held, in a cell of 1.07 nm² by 25 Å, with a dipole correction. Its k-mesh is 2×2 shifted for structures and 3×3 for energies, which are extrapolated from a Gaussian smearing of 0.2 eV. Each energy had a search for lower electronic states. rev-vdW-DF2's also tested for a magnet, and the other methods have spin only where it found one. Free molecules and solids were relaxed in rev-vdW-DF2 too, in cells and meshes of their own, and each method has one cutoff for them and the slab. Atoms count as bonded within 1.22 times the sum of their covalent radii plus 0.1 Å, and hollows of different stacking aren't told apart. Wavenumbers are with the slab held still, so by the reduced mass the stretch of a bond to one of its atoms is too low, by up to about half where that atom is much the lighter.", "search": "The learned potential PET-MAD relaxed 112 starts, which were made by docking it at random sites. It then tried 96 changes to the lowest. Another learned potential relaxed 144 more starts. DFT relaxed 5 of the proposed structures.", "known_errors": ["Against 9 binding energies of H, O and small molecules on Ru, Rh and Ir, derived from measurements, the mean absolute error was 0.33 eV (29% of the mean size) in rev-vdW-DF2, 0.49 (43%) in r²SCAN+rVV10, 0.33 (29%) in optB88-vdW and 0.29 (25%) in RPBE. In rev-vdW-DF2, all of them were too strong. RPBE's error is mostly that of NH₃ and two alkanes, which it binds too weakly or not at all. In rev-vdW-DF2, 7 differences between them of over 0.2 eV (0.61 on average) were 25% off, and 100% had the right sign. So rev-vdW-DF2 missed our pass mark (0.2 eV and 25%, with differences under 50% off and 85% right in sign). Trends between faces are barely tested. No measured case had a halogen, a precursor or a large ligand, or was on Mo or a compound.", "A random 75 early fragments were searched again, about three times as hard and from another seed. In rev-vdW-DF2 that found a state over 0.1 eV lower (3% of a mean formation energy) in 6 of them, by at most 0.8 eV. The larger ones among them had had about 50 to 65 starts on PET-MAD, where later ones have 112."], "first_starts_that_became_something_else_on_PET-MAD": {"CH3C(CH3)NCH3*": 21}, "formation_energy_eV": {"reaction": "4 CH4(g) + NH3(g) → (CH3)3CN* + 5 H2(g)", "rev-vdW-DF2": 1.69, "r²SCAN+rVV10": 2.06, "optB88-vdW": 1.57, "RPBE": 3.57, "range": "2.00 eV, 90% of their mean size (0.49 eV without RPBE)", "signs": "agree"}, "in_rev-vdW-DF2": {"bonded": "N to 1 Mo and 2 Si", "bonds_to_the_slab_Å": {"N14–Si(s)": [1.85, 1.87], "N14–Mo(s)": [2.27]}, "own_bonds_Å": {"C1–C5": 1.53, "C5–C6": 1.54, "C5–C10": 1.53, "C5–N14": 1.52}, "bader_charge_e": -1.38, "bader_charges_e": {"C1": 0.01, "C5": 0.31, "C6": 0.02, "C10": 0.01, "N14": -1.72}, "work_function_eV": {"clean": 5.07, "with_it": 4.45}, "d_band_centre_of_the_bonded_atoms_when_clean_eV": -0.1, "largest_move_of_a_slab_atom_Å": 0.26, "wavenumbers_cm-1": "62 80 113 205 226 227 258 287 292 370 386 491 519 615 758 851 902 909 928 1010 1011 1147 1200 1216 1344 1347 1375 1415 1415 1423 1440 1443 1452 2924 2932 2940 2990 2999 3007 3009 3012 3016", "poses_and_their_eV_above_it_on_the_structures_mesh": [["N to 1 Mo and 2 Si", 0.0], ["N to 2 Si", 0.07], ["N to 1 Mo and 1 Si", 0.26]], "structure_Å": "C1 0.00 0.00 2.29; H2 -0.17 -0.19 3.36; H3 0.91 -0.54 2.00; H4 -0.84 -0.42 1.72; C5 0.12 1.50 2.06; C6 1.39 2.03 2.75; H7 1.50 3.11 2.61; H8 2.29 1.54 2.33; H9 1.35 1.82 3.83; C10 -1.11 2.20 2.63; H11 -1.22 1.94 3.69; H12 -1.03 3.30 2.56; H13 -2.02 1.89 2.09; N14 0.27 1.81 0.57; Mo(s) -1.04 1.31 -1.21; Si(s) 1.38 0.80 -0.54; Si(s) 0.28 3.59 0.07"}, "run_times": ["a search for a fragment's poses with the learned potential PET-MAD (74 atoms): 861 s on 16 vCPUs (Intel Xeon).", "relaxations with a learned potential, and not DFT (74 atoms): 19 s on one shared H100.", "rev-vdW-DF2 relaxation of a slab, 6 runs (60 to 74 atoms): 35 to 574 s each on 16 vCPUs (AMD EPYC, Intel Xeon).", "rev-vdW-DF2 single point on a slab, with a search for lower electronic states, 4 runs (60 to 74 atoms): 21 to 412 s each on 16 vCPUs (AMD EPYC, Intel Xeon).", "r²SCAN+rVV10 single point on a slab, with a search for lower electronic states, 2 runs (60 to 74 atoms): 94 to 148 s each on 16 vCPUs (Intel Xeon).", "optB88-vdW single point on a slab, with a search for lower electronic states, 2 runs (60 to 74 atoms): 32 to 38 s each on 16 vCPUs (AMD EPYC, Intel Xeon).", "RPBE single point on a slab, with a search for lower electronic states, 2 runs (60 to 74 atoms): 25 to 33 s each on 16 vCPUs (AMD EPYC, Intel Xeon).", "rev-vdW-DF2 force constants of an adsorbate by finite differences in the DFT code, 3 runs (74 atoms): 244 to 428 s each on 16 vCPUs (AMD EPYC, Intel Xeon)."]}